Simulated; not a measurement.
{"formula": "Zn2NiMn3O8", "space_group": "C2/m", "property": "magnetic ground state among collinear orders", "method": {"name": "r²SCAN+U (U = 2.4 eV on Ni and 1.7 eV on Mn)", "program": "dft", "known_error": "On oxides and halides with a U in our tests, it told rightly whether a magnet has a net moment or is an antiferromagnet in 158 of 184, missed measured ordered moments by 0.3 μB on average, and gave an order to 10 of 11 that really have none. Its competing phases and elements may have used any of our builds. Put on one zero, their energies agreed within 0.13 meV per atom in nine of ten, but about one magnetic run in fifty ended in another state."}, "notes": ["The moments are spins alone, and a site's is that within a sphere whose radius is about 0.4 of its atom's shortest bond.", "A label such as Mn1 counts that element's sites, in the structure's order.", "In our tests on oxides, the gap in r²SCAN with a U missed measured ones by 0.5 eV on average, and was about as often too wide as too narrow."], "caution": "Some of these results are doubtful; see the notes after them.", "values": {"magnetic_order": "ferrimagnetic", "kind_of_order_is_decided_in_this_method": true, "net_moment_μB_per_formula_unit": 9.0, "magnetisation_T": 0.72, "site_moments_μB": {"Ni": -1.67, "Mn1": 2.71, "Mn2": 3.36, "O1": 0.1, "O2": -0.07, "O3": -0.07}, "list_of_orders": [{"order": "the ground state's order (spins opposed in all of the Mn2–Ni pairs at 2.92 Å, none of the Mn1–Mn2 pairs at 2.97 Å and all of the Mn1–Ni pairs at 2.98 Å)", "energy_meV_per_magnetic_atom": -10.0}, {"order": "spins opposed in half of the Mn2–Ni pairs at 2.92 Å, none of the Mn1–Mn2 pairs at 2.97 Å and half of the Mn1–Ni pairs at 2.98 Å", "energy_meV_per_magnetic_atom": -4.3}, {"order": "parallel spins", "energy_meV_per_magnetic_atom": 0}]}, "structure": {"cell": {"a": 10.063, "b": 5.954, "c": 5.962, "beta": 124.95}, "sites": [["Zn", "4i", 0.3748, 0, 0.6017], ["Ni", "2a", 0, 0, 0], ["Mn", "2c", 0, 0, 0.5], ["Mn", "4e", 0.25, 0.25, 0], ["O", "4i", 0.2305, 0, 0.7182], ["O", "4i", 0.2453, 0, 0.1994], ["O", "8j", 0.0128, 0.2247, 0.7458]], "relaxed_in": "r²SCAN+U (U = 2.4 eV on Ni and 1.7 eV on Mn)", "starting_structure": "a guess, made by putting other elements into another crystal's structure, and relaxing or resizing it with learned potentials"}, "ground_state": {"method": "r²SCAN+U", "program": "dft", "energy_above_hull_meV_per_atom": 15}, "notes_on_the_results": {"notes": ["By their coarse meshes of k-points, the list's energies can be several meV off.", "Spins are opposed in all of the Mn2–Ni pairs at 2.92 Å and in none of the Mn1–Mn2 pairs at 2.97 Å.", "This is the lowest state found from 14 collinear starts. The list's distances and energies, per Ni or Mn atom, are from rougher runs with fewer k-points, on the structure relaxed from parallel spins. With the two compared states relaxed and with the full k-points, this state lies 10.1 meV per Ni or Mn atom below parallel spins. The list leaves out further states, from +5.0 up.", "The electrons with a U may settle in several states, and this is the lowest that a search found in this cell."]}}